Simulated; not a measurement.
{"formula": "Sr3Cu2Sc2O5S2", "space_group": "I4/mmm", "property": "large polarons", "method": {"name": "r²SCAN, by Fröhlich's model and Feynman's solution of it, from the band masses, the Born charges and the vibrations at Γ", "program": "dft", "known_error": "In our tests on six simple semiconductors and halides, the electrons' coupling lay within 20% of the value that follows from measurements in five (listed by Devreese, arXiv:cond-mat/0004497) and was half of it in CuCl (whose measured phonon we took from memory), and holes, edges of d or f bands and compounds of Pb, Bi or Po weren't tested."}, "notes": ["Masses are in electron masses, at the polar phonons' energy from each band edge, and α is the Fröhlich coupling. The model leaves out short-range forces, which can trap a carrier whatever its α.", "The remaining notes are on the crystal's structure and ground state.", "r²SCAN puts Cu's and Ag's filled d levels too high, so such a compound's gap is typically 0.8 to 1.5 eV too narrow, and can close."], "values": {"electron_frohlich_coupling": 2.36, "electron_polaron_binding_meV": 88, "electron_polaron_mass_m_e": 0.65, "hole_frohlich_coupling": null, "hole_polaron_binding_meV": null, "hole_polaron_mass_m_e": null, "mean_longitudinal_polar_phonon_meV": 36}, "structure": {"cell": {"a": 4.068, "c": 25.936}, "sites": [["Sr", "2a", 0, 0, 0], ["Sr", "4e", 0, 0, 0.1445], ["Cu", "4d", 0, 0.5, 0.25], ["Sc", "4e", 0, 0, 0.4237], ["O", "2b", 0, 0, 0.5], ["O", "8g", 0, 0.5, 0.0864], ["S", "4e", 0, 0, 0.3009]], "relaxed_in": "r²SCAN", "starting_structure": "a measured one from the Crystallography Open Database"}, "ground_state": {"method": "r²SCAN", "program": "dft", "energy_above_hull_meV_per_atom": 46, "magnetic_order": "none"}, "notes_on_the_results": {"notes": ["ε∞ is 5.09 and ε₀ is 45.8, and 1/ε∞ − 1/ε₀, as a mean over directions, is 0.175. The longitudinal polar modes that screen most lie between 10 and 78 meV. One mean stands for them only roughly.", "Electrons, at Γ: the conductivity mass is 0.41, and α uses ⟨√m⟩² = 0.41. Summed over the polar modes, α is 2.36, and with a mean phonon of 36 meV the length √(ħ/2mω) is 16.0 Å. The polaron is bound by 87.7 meV, and its mass is 0.65.", "Holes, at Γ: their bands are flat in some direction, so they have no mass, and the model doesn't apply."]}, "run_times": {"this_property": ["r²SCAN DFPT Γ-point phonons, permittivity and Born charges with their ground state (14 atoms, 100 k-points, further k-points of its own for the field's response): 58 s on 16 vCPUs (AMD EPYC).", "r²SCAN single point with band energies (14 atoms, 49 k-points, bands at 49 k-points): 16 s on 4 vCPUs (AMD EPYC).", "Together these used 17 vCPU-minutes."]}}